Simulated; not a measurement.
{"formula": "Pd8GaAl2", "space_group": "C2/m", "property": "plasma frequency and Fermi velocity", "method": {"name": "r²SCAN", "program": "The DFT code and BoltzTraP2 26.3.1", "known_error": "In our tests on 28 metals, its plasma frequencies missed the measured ones by 13% in the median and were mostly too high, most of all in the magnets Fe and FeSn, at 1.7 and 2.6 times the measured."}, "notes": ["BoltzTraP2 interpolated the bands from 7352 irreducible k-points. The sums over the Fermi surface are at 300 K, without spin–orbit coupling. The plasma frequency is Drude's, unscreened. All electrons are taken to have one mean free path λ, which isn't calculated. Correlations that make electrons heavier are left out."], "structure": {"cell": {"a": 13.607, "b": 4.095, "c": 6.057, "beta": 107.49}, "sites": [["Pd", "4i", 0.1019, 0, 0.4641], ["Pd", "4i", 0.1727, 0, 0.9361], ["Pd", "4i", 0.3351, 0, 0.7658], ["Pd", "4i", 0.4642, 0, 0.2532], ["Ga", "2a", 0, 0, 0], ["Al", "4i", 0.2904, 0, 0.336]], "relaxed_in": "r²SCAN", "starting_structure": "a calculated one from the Alexandria database"}, "values": {"plasma_frequency_eV": 5.13, "rms_fermi_velocity_1e5_m_per_s": 6.53, "resistivity_times_mean_free_path_1e-16_ohm_m2": 13.0, "lowest_plasma_frequency_eV": 4.85, "highest_plasma_frequency_eV": 5.6, "resistivity_times_mean_free_path_along_best_axis_1e-16_ohm_m2": 10.9, "resistivity_times_mean_free_path_along_worst_axis_1e-16_ohm_m2": 15.5}, "ground_state": {"method": "r²SCAN", "program": "dft", "energy_above_hull_meV_per_atom": 33, "magnetic_order": "none"}, "notes_on_the_results": {"notes": ["The plasma frequency is 5.60 eV at 17° from c, 4.90 along b and 4.85 at 17° from the normal to the bc plane, with a root mean square of 5.13. On their own k-mesh, these sums have 0.35 states per eV and atom at the Fermi level.", "The resistivity times λ is 10.9 × 10⁻¹⁶ Ω m² at 9° from c, 13.5 along b and 15.5 at 9° from the normal to the bc plane, with a harmonic mean of 13.0."]}, "run_times": {"this_property": ["r²SCAN single point with band energies, 18 runs (11 atoms, 315 k-points): from 11 s (bands at 384 k-points) to 43 s (bands at 919 k-points) on 16 vCPUs, summing to 6.3 min.", "BoltzTraP2, band interpolation and Boltzmann transport, 4 runs (11 atoms, 6 bands): from 10 s (384 irreducible k-points) to 62 s (2,731 irreducible k-points) on 4 vCPUs (AMD EPYC), summing to 98 s.", "BoltzTraP2, band interpolation and Boltzmann transport (11 atoms, 6 bands, 7,352 irreducible k-points): 3.8 min on 32 vCPUs (AMD EPYC).", "Together these used 3.8 vCPU-hours."]}}